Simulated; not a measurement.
{"formula": "BOS", "space_group": "P1", "property": "orbital make-up of the electronic states", "method": {"name": "r²SCAN+rVV10, with Löwdin's projections of the states", "program": "our DFT code", "known_error": "In our tests on 61 crystals, our DFT code and VASP agreed within 0.05 eV on a centre and 1 point on a share nine times in ten, but another choice of orbitals often changes a share by 10 to 60% of itself, and typically moves a centre by 0.1 eV, or by 0.3 for an early metal's d and 0.7 for a metal's p."}, "notes": ["Our DFT code projects the states on free atoms' orbitals, made orthogonal by Löwdin's method, and our own script averages over energy, so counts and shares are approximate.", "A shell's centre is the mean energy of the middle 80% of its filled states, over all its element's atoms, and its marks are the means around their 10% and 90% points. Its count includes its share of the bonds, so a formally empty shell has one too.", "Energies are from the valence-band top, and states are counted down to −12 eV. A shell may have gaps between its marks, so its centre is a mean and needn't be a level. Weight in a distant band can pull a mark far out, and the centre too.", "The shares of the highest filled and the lowest empty state are means over any states that are degenerate with them. Those within 0.3 eV can differ, since a flatter band nearby can outweigh that state.", "The rest of the states lies in shells that aren't named, such as most elements' outer s, or in no orbital, as between the atoms.", "The remaining notes are on the crystal's structure and ground state.", "The gap in r²SCAN+rVV10 is typically 20 to 30% too narrow, by our tests."], "caution": "Some of these results are doubtful; see the notes after them.", "structure": {"cell": {"a": 4.813, "b": 4.679, "c": 4.582, "alpha": 97.97, "beta": 90.91, "gamma": 119.95}, "sites": [["B", "1a", 0, 0, 0], ["B", "1a", 0.4852, 0.9869, 0.0097], ["O", "1a", 0.3046, 0.1169, 0.1315], ["O", "1a", 0.7969, 0.1023, 0.1164], ["S", "1a", 0.2837, 0.6458, 0.6926], ["S", "1a", 0.8724, 0.684, 0.6637]], "relaxed_in": "r²SCAN+rVV10", "starting_structure": "a calculated one from the Alexandria database"}, "values": {"filled_shells": {"B 2p": {"electrons_per_atom": 1.3, "centre_eV": -6.63, "lower_mark_eV": -10.2, "upper_mark_eV": -2.3}, "O 2p": {"electrons_per_atom": 4.7, "centre_eV": -6.1, "lower_mark_eV": -10.0, "upper_mark_eV": -3.2}, "S 3p": {"electrons_per_atom": 4.0, "centre_eV": -3.57, "lower_mark_eV": -7.2, "upper_mark_eV": -1.0}}, "shares_within_0.3_eV_of_the_valence_band_top_percent": {"S 3p": 88, "B 2p": 10, "O 2p": 1, "the rest": 1}, "shares_within_0.3_eV_of_the_conduction_band_bottom_percent": {"S 3p": 76, "B 2p": 4, "O 2p": 2, "the rest": 18}, "shares_of_the_highest_filled_state_percent": {"S 3p": 90, "B 2p": 8, "the rest": 1}, "shares_of_the_lowest_empty_state_percent": {"S 3p": 75, "B 2p": 4, "O 2p": 2, "the rest": 19}}, "ground_state": {"method": "r²SCAN+rVV10", "program": "our DFT code", "energy_above_hull_meV_per_atom": 87, "magnetic_order": "none"}, "notes_on_the_results": {"notes": ["What a shell has below the lowest energy that is counted, as in the 2s bands of N, O and F, is left out, so its count can be short. That limit may run through a band here, so the marks and centres of B 2p and O 2p may depend on it."]}, "run_times": {"this_property": ["Our DFT code, r²SCAN+rVV10 single point with density of states (6 atoms, 6×6×6 k-mesh, 2,352-point k-mesh for the density of states): 22 s on 16 vCPUs (AMD EPYC)."]}}